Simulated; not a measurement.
{"formula": "C6H6NBr", "space_group": "P2_1/m", "property": "spin–orbit splittings at the band edges", "method": {"name": "r²SCAN with spin–orbit coupling", "program": "dft", "known_error": "In our tests on 11 semiconductors with no atom heavier than tellurium, r²SCAN's split-off energies were typically 5% under the measured ones (in Carrier and Wei, arXiv:cond-mat/0403409), while its gaps are usually too narrow, and its spin splittings have had only one test against measurement (Sakano et al., arXiv:1205.3005)."}, "notes": ["The bands, and so the gap, were made self-consistent with spin–orbit coupling, with no atom moved.", "The crystal has an inversion, which with time reversal keeps every level twofold, so no band's spins are split.", "Coordinates of k are in the reciprocal axes of the conventional cell.", "The remaining notes are on the crystal's structure and ground state.", "In a crystal of molecules, the gap in r²SCAN+rVV10 was typically 35 to 45% narrower than by G₀W₀ in our tests."], "values": {"r²SCAN_gap_without_the_coupling_eV": 3.96, "r²SCAN_gap_with_the_coupling_eV": 3.95, "valence_top_at": "near k = (0.26, 0.01, −0.12)", "conduction_bottom_at": "near k = (0, 0.17, 0.5)", "valence_spin_splitting_meV": 0, "valence_spin_splitting_coefficient_α_eV_Å": 0, "conduction_spin_splitting_meV": 0, "conduction_spin_splitting_coefficient_α_eV_Å": 0}, "structure": {"cell": {"a": 6.083, "b": 6.405, "c": 7.804, "beta": 92.92}, "sites": [["C", "2e", 0.0262, 0.25, 0.4655], ["C", "2e", 0.0443, 0.25, 0.7559], ["C", "2e", 0.6688, 0.25, 0.2883], ["C", "2e", 0.6932, 0.25, 0.612], ["C", "2e", 0.7975, 0.25, 0.4566], ["C", "2e", 0.8171, 0.25, 0.7661], ["H", "2e", 0.1168, 0.25, 0.3489], ["H", "2e", 0.5142, 0.25, 0.6126], ["H", "2e", 0.7403, 0.25, 0.888], ["H", "2e", 0.7779, 0.25, 0.1817], ["H", "4f", 0.4366, 0.6118, 0.7237], ["N", "2e", 0.1482, 0.25, 0.6133], ["Br", "2e", 0.2255, 0.25, 0.9655]], "relaxed_in": "r²SCAN+rVV10", "starting_structure": "a measured one from the Crystallography Open Database"}, "ground_state": {"method": "r²SCAN+rVV10", "program": "dft", "energy_above_hull_meV_per_atom": 280, "magnetic_order": "none"}, "notes_on_the_results": {"notes": ["Without the coupling, neither edge is a threefold level that lies clear of the other bands, so no split-off energy is given.", "The remaining notes are on the crystal's structure and ground state.", "Its volume ends 5% smaller than in the measured structure from which it began. The calculation leaves out thermal and zero-point expansion."]}, "run_times": {"this_property": ["r²SCAN single point (28 atoms, 36 k-points): 11 s on 4 vCPUs (AMD EPYC).", "r²SCAN single point (28 atoms, 120 k-points): 7 s on 16 vCPUs (AMD EPYC).", "r²SCAN single point with band energies, 2 runs (28 atoms, 36 k-points): 7 s (bands at 43 k-points) and 9 s (bands at 100 k-points) on 16 vCPUs (AMD EPYC).", "r²SCAN+SOC single point with band energies (28 atoms, 36 k-points, with a search for the band edges over many further k-points): 18 s on 16 vCPUs (AMD EPYC).", "Together these used 12 vCPU-minutes."]}}